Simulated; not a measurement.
{"step": "MoF5* → MoF4* + F*", "face": "Mo₅Si₃(110)", "about": "Part of a network of reactions for the thermal atomic layer deposition of Mo5Si3 on itself. The slab was cut from the crystal at rev-vdW-DF2's lattice (a = 9.661, c = 4.905 Å), and is 6.8 Å thick, with its lowest 39% of atoms held and Si outermost. In rev-vdW-DF2 it had the lowest surface energy of 18 endings of 3 low-index faces that aren't polar, each in its smallest cell, at chemical potentials midway between those of the film's equilibria with its two neighbouring solids. In rev-vdW-DF2's tests of this slab with Cl, CO and an adatom, a finer k-mesh than the energies' moved an energy of adsorption by up to 0.01 eV (0.7%), a wider cell (where the site was the same) by 0.010 eV (0.5%), and more held layers by 0.11 eV (5.8%), where the percentages are of those energies' mean size.", "method": "Plane-wave PAW DFT in our DFT code. rev-vdW-DF2 made the structures and vibrations, from starts that learned potentials proposed, and r²SCAN+rVV10, optB88-vdW and RPBE are single points on those structures. optB88-vdW is close kin to rev-vdW-DF2, so their agreement shows little, and RPBE has no dispersion, so it binds large fragments too weakly. A star marks what is adsorbed. Each fragment is alone in its cell on a clean face, where a film that grows is crowded and rough. Energies are electronic, with no zero-point energy unless they say so. The slab is Mo30Si24, with its lowest 21 atoms held, in a cell of 1.01 nm² by 22.5 Å, with a dipole correction. Its k-mesh is 2×2 shifted for structures and 3×3 for energies, which are extrapolated from a Gaussian smearing of 0.2 eV. Each energy had a search for lower electronic states. rev-vdW-DF2's also tested for a magnet, and the other methods have spin only where it found one. Wavenumbers are with the slab held still, so by the reduced mass the stretch of a bond to one of its atoms is too low, by up to about half where that atom is much the lighter. Reactants and products are each at their lowest found, and apart, from runs that aren't among those timed here. For a metal complex that any cycle doses, a whole silane, H2, O2, O3 and N2O, that is only among the forms in which it lands from the gas. Free molecules and solids were relaxed in rev-vdW-DF2 too, in cells and meshes of their own, and each method has one cutoff for them and the slab. Atoms count as bonded within 1.22 times the sum of their covalent radii plus 0.1 Å, and hollows of different stacking aren't told apart.", "search": "The learned potential PET-MAD began 18 scans and 40 guesses with the bonds half made, and refined the lowest, which it also tried at 24 other places. Another learned potential climbed from 32 copies of the lowest tops. DFT tried 2 of the lowest paths, and a lower one may exist. Moves between sites and conformers are taken to be faster than the step. One calculator jumped between all these structures, which is the likely cause of any warning on its trajectory's energy.", "known_errors": ["Against 15 barriers of small molecules on Ru, Rh, Ir and NiAl, derived from measurements (three are those of functionals that match molecular beams, one of them RPBE), the mean absolute error was 0.41 eV (46% of the mean size) in rev-vdW-DF2, 0.50 (55%) in r²SCAN+rVV10, 0.35 (39%) in optB88-vdW and 0.16 (18%) in RPBE. On average rev-vdW-DF2 put the 7 from the gas 0.56 eV (77%) too low, the 5 splittings on the surface 0.29 eV (31%) too low and the 3 recombinations 0.28 eV (22%) too high. In rev-vdW-DF2, 29 differences between them of over 0.2 eV (0.87 on average) were 58% off, and 86% had the right sign. So rev-vdW-DF2 missed our pass mark (0.2 eV and 25%, with differences under 50% off and 85% right in sign). RPBE met it. Trends between faces are barely tested. No measured case had a halogen, a precursor or a large ligand, or was on Mo or a silicide.", "In all 26 whole reactions that were checked against tabulated enthalpies (of metal halides, carbonyls and RuO₄), all four methods put the way from the gaseous precursor to the film too far uphill, by a mean 1.6 to 1.9 eV a molecule (47% to 57% of the mean size). Their spread doesn't show this error, and how it's shared among the steps is unknown.", "A random 162 steps were searched again on PET-MAD alone, about three times as hard and from another seed. In rev-vdW-DF2 its top was over 0.1 eV lower (about 14% of a typical barrier) in 24, and that much higher in 11. Only 10 of the lower ones were converged saddles that lead to the products, and those were at most 0.5 eV lower.", "As a test of the program alone, VASP made r²SCAN+rVV10 single points on the same structures for 1099 steps of smaller fragments without spin. Its barriers differed from our DFT code's by a mean 0.004 eV (0.6% of their mean size), and by at most 0.03."], "outcome": "The top is a saddle that was converged on DFT's forces, with a negative curvature along its mode. DFT relaxations from its two sides gave the structures before and after it. Those could stop at 0.05 eV/Å, so either may be a shelf and no true minimum.", "top_above_the_reactants_eV": {"rev-vdW-DF2": 0.04, "r²SCAN+rVV10": 0.06, "optB88-vdW": 0.04, "RPBE": -0.01, "range": "0.07 eV, of values near zero (0.02 eV without RPBE)"}, "top_above_the_free_molecule_eV": {"rev-vdW-DF2": -2.56, "r²SCAN+rVV10": -2.8, "optB88-vdW": -2.67, "RPBE": -1.19, "range": "1.61 eV, 70% of their mean size (0.24 eV without RPBE)", "signs": "agree"}, "reaction_energy_eV": {"rev-vdW-DF2": -0.16, "r²SCAN+rVV10": -0.06, "optB88-vdW": -0.16, "RPBE": -0.35, "range": "0.29 eV, 159% of their mean size (0.10 eV without RPBE)", "signs": "agree"}, "rates": {"about": "By transition-state theory, at kT/h over the highest in free energy of the top and the two sides, with no tunnelling, diffusion or count of equivalent paths. Where two fragments meet, a constant is per site, and is to be multiplied by both coverages. The adsorbate's atoms vibrate harmonically on a rigid slab, with imaginary modes and those under 50 cm⁻¹ raised to that, which understates the entropy of what is loosely bound.", "°C": [200, 300, 400], "forward": {"rev-vdW-DF2_zero_point_change_to_the_top_eV": -0.01, "rev-vdW-DF2_prefactor_over_the_top_at_300_°C_per_s": "3.8e+12", "log10_rate_constant_per_s": {"rev-vdW-DF2": [12.3, 12.4, 12.4], "r²SCAN+rVV10": [12.1, 12.2, 12.3], "optB88-vdW": [12.3, 12.4, 12.4], "RPBE": [12.8, 12.8, 12.8], "range": [0.7, 0.6, 0.5], "range_without_RPBE": [0.2, 0.2, 0.1]}}, "backward": {"rev-vdW-DF2_zero_point_change_to_the_top_eV": 0.01, "rev-vdW-DF2_prefactor_over_the_top_at_300_°C_per_s": "9.8e+11", "log10_rate_constant_per_s": {"rev-vdW-DF2": [9.8, 10.2, 10.5], "r²SCAN+rVV10": [10.6, 10.9, 11.0], "optB88-vdW": [9.9, 10.2, 10.5], "RPBE": [8.3, 8.9, 9.4], "range": [2.3, 2.0, 1.6], "range_without_RPBE": [0.8, 0.7, 0.5]}}, "from_the_gas": {"about": "Of an ideal gas that is trapped at every collision, and then either leaves or takes this step, on 15 sites a nm².", "collisions_per_site_and_s_at_10_Pa": [5800.0, 5300.0, 4900.0], "log10_chance_per_collision": {"rev-vdW-DF2": [0.0, 0.0, 0.0], "r²SCAN+rVV10": [0.0, 0.0, 0.0], "optB88-vdW": [0.0, 0.0, 0.0], "RPBE": [0.0, 0.0, 0.0], "range": [0.0, 0.0, 0.0], "range_without_RPBE": [0.0, 0.0, 0.0]}}}, "in_rev-vdW-DF2": {"apart": {"MoF5*": "Mo to 1 Mo and 2 Si; F to 1 Mo; F to 1 Si (×2)", "MoF4*": "Mo to 1 Mo and 2 Si; F to 1 Si; F to 1 Mo", "F*": "F to 1 Si"}, "along_the_path": {"before": {"eV_against_the_top_on_the_structures_mesh": -0.03, "parting_Mo1–F6_Å": 2.29, "bonded": "Mo to 1 Mo and 2 Si; F to 1 Si (×2); F to 1 Mo"}, "top": {"eV_against_the_top_on_the_structures_mesh": 0.0, "parting_Mo1–F6_Å": 2.65, "bonded": "Mo to 1 Mo and 2 Si; F to 1 Si (×2); F to 1 Mo"}, "after": {"eV_against_the_top_on_the_structures_mesh": -0.15, "parting_Mo1–F6_Å": 3.4, "bonded": "Mo to 2 Mo and 1 Si; F to 1 Si (×2); F to 1 Mo"}}, "at_the_top": {"bonds_to_the_slab_Å": {"Mo1–Mo(s)": [2.37], "Mo1–Si(s)": [2.97, 3.11], "F3–Si(s)": [1.74], "F5–Mo(s)": [2.18], "F6–Si(s)": [1.66]}, "own_bonds_Å": {"Mo1–F2": 1.89, "Mo1–F3": 2.21, "Mo1–F4": 1.87, "Mo1–F5": 2.03}, "bader_charge_e": -1.85, "bader_charges_e": {"Mo1": 1.72, "F2": -0.62, "F3": -0.83, "F4": -0.59, "F5": -0.68, "F6": -0.85}, "work_function_eV": {"clean": 4.92, "with_it": 5.26}, "d_band_centre_of_the_bonded_atoms_when_clean_eV": -0.32, "largest_move_of_a_slab_atom_Å": 0.14, "wavenumbers_cm-1": "81i 67 93 107 130 145 189 215 234 260 295 312 323 421 441 554 577 639", "structure_Å": "Mo1 0.00 0.00 1.48; F2 -0.95 1.59 1.85; F3 -2.09 -0.69 1.71; F4 1.44 -0.98 2.16; F5 1.49 1.35 1.22; F6 -0.54 -2.58 1.68; Mo(s) -0.01 -0.26 -0.88; Si(s) -0.46 -2.71 0.03; Si(s) -2.43 -0.87 0.01; Mo(s) 1.86 1.75 -0.89"}}, "doubts": ["Some of these results are doubtful; see the notes after them."], "notes_on_the_results": {"doubts": ["On PET-MAD the molecule broke as it landed in 16 of 112 tries, so it probably also has a faster way to split than this one."]}, "run_times": ["a search for a fragment's poses with the learned potential PET-MAD (60 atoms): 789 s on 16 vCPUs (AMD EPYC).", "a search for a step's saddles with the learned potential PET-MAD (60 atoms): 744 s on 16 vCPUs (Intel Xeon).", "rev-vdW-DF2 search for a saddle and its ends in our DFT code, with the learned potential PET-MAD choosing the steps (60 atoms): 408 s on 16 vCPUs (AMD EPYC).", "rev-vdW-DF2 relaxation of a slab in our DFT code (54 atoms): 20 s on 16 vCPUs (AMD EPYC).", "rev-vdW-DF2 single point on a slab in our DFT code, with a search for lower electronic states, 3 runs (54 to 60 atoms): 14 to 303 s each on 16 vCPUs (AMD EPYC, Intel Xeon).", "r²SCAN+rVV10 single point on a slab in our DFT code, with a search for lower electronic states, 2 runs (54 to 60 atoms): 55 to 105 s each on 16 vCPUs (AMD EPYC, Intel Xeon).", "optB88-vdW single point on a slab in our DFT code, with a search for lower electronic states, 2 runs (54 to 60 atoms): 19 to 46 s each on 16 vCPUs (AMD EPYC, Intel Xeon).", "RPBE single point on a slab in our DFT code, with a search for lower electronic states, 2 runs (54 to 60 atoms): 16 to 29 s each on 16 vCPUs (AMD EPYC, Intel Xeon).", "searches for saddles and their ends with a learned potential, and not DFT (60 atoms): 28 s on one shared H100.", "rev-vdW-DF2 force constants of an adsorbate by finite differences in our DFT code (60 atoms): 276 s on 16 vCPUs (AMD EPYC)."]}